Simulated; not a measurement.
{"formula": "YAuTe2", "space_group": "R3m", "property": "effective masses", "method": {"name": "r²SCAN+rVV10 without spin–orbit coupling or phonons, as the bare bands' conductivity masses, averaged over each edge's carriers at 300 K", "program": "The DFT code and BoltzTraP2 26.3.1", "known_error": "In our tests against HSE06 with spin–orbit coupling, r²SCAN's mean masses were 8% off for the electrons of 12 semiconductors and 13% off for the holes of nine, which were mostly too light."}, "notes": ["A carrier's mass is the harmonic mean over directions.", "The distance to the next band is the least at one k-point, among the states within 0.1 eV of the edge.", "Spin–orbit coupling on its heavy atoms can change the masses markedly.", "Coordinates of k are in the reciprocal axes of the conventional cell.", "The remaining notes are on the crystal's structure and ground state.", "Without spin–orbit coupling, a narrow gap in r²SCAN+rVV10 of a compound of Sb, Te, Hg or Tl can be too wide as well as too narrow.", "With spin–orbit coupling a gap in r²SCAN+rVV10 is usually too narrow, so it needn't be nearer the real one than the gap without."], "caution": "The crystal's structure or ground state is in some doubt; see the notes after the results.", "values": {"electron_mass_mₑ": 0.47, "electron_masses_by_direction_mₑ": {"in the ab plane": 0.59, "along c": 0.33}, "electron_density_of_states_mass_mₑ": 1.1, "effective_density_of_conduction_states_at_300_K_per_cm3": 3e+19, "conduction_bottom_at": "zone-boundary point k = (0, 0.5, 1)", "distance_to_the_next_conduction_band_eV": 1.21, "hole_mass_mₑ": 0.44, "hole_masses_by_direction_mₑ": {"in the ab plane": 0.57, "along c": 0.3}, "hole_density_of_states_mass_mₑ": 0.97, "effective_density_of_valence_states_at_300_K_per_cm3": 2.4e+19, "valence_top_at": "near k = (0.04, 0, 0)", "distance_to_the_next_valence_band_eV": 0.12}, "structure": {"cell": {"a": 4.527, "c": 20.987}, "sites": [["Y", "3a", 0, 0, 0], ["Au", "3a", 0, 0, 0.4032], ["Te", "3a", 0, 0, 0.26], ["Te", "3a", 0, 0, 0.7781]], "relaxed_in": "r²SCAN+rVV10", "starting_structure": "a calculated one from the Alexandria database"}, "ground_state": {"method": "r²SCAN+rVV10", "program": "dft", "energy_above_hull_meV_per_atom": 76, "magnetic_order": "none"}, "notes_on_the_results": {"notes": ["The remaining notes are on the crystal's structure and ground state.", "Another structure of this formula, one from Alexandria in space group Cm, lies 33 meV per atom below the crystal."]}, "run_times": {"this_property": ["r²SCAN+rVV10 single point with band energies, 5 runs (4 atoms, 196 k-points): from 8 s (bands at 1 k-point) to 57 s (bands at 222 k-points) on 4 vCPUs (Intel Xeon), summing to 2.4 min.", "r²SCAN+rVV10 single point with band energies, 2 runs (4 atoms, 196 k-points, bands at 320 k-points): 8 to 9 s each on 16 vCPUs (AMD EPYC).", "BoltzTraP2, band interpolation and Boltzmann transport (4 atoms, 4 bands, 737 irreducible k-points): 46 s on 4 vCPUs (AMD EPYC).", "Together these used 17 vCPU-minutes."]}}